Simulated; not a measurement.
{"formula": "Sr3Al3Ge2SbO14", "space_group": "P321", "property": "effective masses", "method": {"name": "r²SCAN without spin–orbit coupling or phonons, as the bare bands' conductivity masses, averaged over each edge's carriers at 300 K", "program": "The DFT code and BoltzTraP2 26.3.1"}, "notes": ["A carrier's mass is the harmonic mean over directions.", "The distance to the next band is the least at one k-point, among the states within 0.1 eV of the edge.", "Coordinates of k are in the reciprocal axes of the conventional cell.", "The remaining notes are on the crystal's structure and ground state.", "The gap in r²SCAN is typically 20 to 30% too narrow, by our tests."], "caution": "Some of these results are doubtful; see the notes after them.", "values": {"electron_mass_mₑ": 0.45, "electron_masses_by_direction_mₑ": {"in the ab plane": 0.45, "along c": 0.44}, "electron_density_of_states_mass_mₑ": 0.44, "effective_density_of_conduction_states_at_300_K_per_cm3": 7.4e+18, "conduction_bottom_at": "Γ", "distance_to_the_next_conduction_band_eV": 2.15, "hole_mass_mₑ": 5.7, "hole_masses_by_direction_mₑ": {"in the ab plane": 11, "along c": 2.9}, "hole_density_of_states_mass_mₑ": 8.9, "effective_density_of_valence_states_at_300_K_per_cm3": 6.6e+20, "valence_top_at": "near k = (0, 0, 0.36)", "distance_to_the_next_valence_band_eV": 0.0}, "structure": {"cell": {"a": 8.311, "c": 5.051}, "sites": [["Sr", "3e", 0.4259, 0, 0], ["Al", "3f", 0.7512, 0, 0.5], ["Ge", "2d", "1/3", "2/3", 0.4771], ["Sb", "1a", 0, 0, 0], ["O", "2d", "1/3", "2/3", 0.8167], ["O", "6g", 0.0969, 0.2194, 0.7633], ["O", "6g", 0.1586, 0.6998, 0.3339]], "relaxed_in": "r²SCAN", "starting_structure": "a calculated one from the Materials Cloud three-dimensional crystals database, as copied in the data set Massive Atomic Diversity"}, "ground_state": {"method": "r²SCAN", "program": "dft", "energy_above_hull_meV_per_atom": 0, "magnetic_order": "none"}, "notes_on_the_results": {"on_the_method": {"known_error": "We have no test on bands as narrow as its holes', whose masses depend strongly on the functional, and whose real carriers often hop as small polarons, while in our tests the electrons' masses of 12 semiconductors were 8% off HSE06's."}}, "run_times": {"this_property": ["r²SCAN single point with band energies, 5 runs (23 atoms, 36 k-points): from 8 s (bands at 31 k-points) to 82 s (bands at 231 k-points) on 16 vCPUs, summing to 4.2 min.", "r²SCAN single point with band energies (23 atoms, 36 k-points, bands at 1 k-point): 16 s on 4 vCPUs (AMD EPYC).", "BoltzTraP2, band interpolation and Boltzmann transport (23 atoms, 7 bands, 411 irreducible k-points): 5 s on 4 vCPUs (AMD EPYC).", "Together these used 68 vCPU-minutes."]}}